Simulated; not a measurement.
{"formula": "GaPaMoO6", "space_group": "P4_2nm", "property": "effective masses", "method": {"name": "r²SCAN without spin–orbit coupling or phonons, as the bare bands' conductivity masses, averaged over each edge's carriers at 300 K", "program": "The DFT code and BoltzTraP2 26.3.1"}, "notes": ["A carrier's mass is the harmonic mean over directions.", "The distance to the next band is the least at one k-point, among the states within 0.1 eV of the edge.", "In reality an actinide's 5f bands are much changed by spin–orbit coupling and by correlation, which are left out, so the figures for any edge that is made of them are only a rough guide.", "The remaining notes are on the crystal's structure and ground state.", "Few compounds of Pa have been made, so a missing competing phase is likelier than usual.", "Where empty 5f levels set the gap, that in r²SCAN can be far narrower than a hybrid functional's, and we haven't tested it against measurement."], "caution": "Some of these results are doubtful; see the notes after them.", "structure": {"cell": {"a": 4.776, "c": 9.557}, "sites": [["Ga", "2a", 0, 0, 0], ["Pa", "2a", 0, 0, 0.3432], ["Mo", "2a", 0, 0, 0.6648], ["O", "4c", 0.1842, 0.1842, 0.8377], ["O", "4c", 0.2173, 0.2173, 0.1582], ["O", "4c", 0.2164, 0.2164, 0.5108]], "relaxed_in": "r²SCAN", "starting_structure": "a calculated one from the Alexandria database"}, "values": {"electron_mass_mₑ": 12, "electron_masses_by_direction_mₑ": {"in the ab plane": 11, "along c": 15}, "electron_density_of_states_mass_mₑ": 18, "effective_density_of_conduction_states_at_300_K_per_cm3": 1.9e+21, "conduction_bottom_at": "A", "distance_to_the_next_conduction_band_eV": 0.0, "hole_mass_mₑ": 2.7, "hole_masses_by_direction_mₑ": {"in the ab plane": 4.2, "along c": 1.6}, "hole_density_of_states_mass_mₑ": 2.6, "effective_density_of_valence_states_at_300_K_per_cm3": 1e+20, "valence_top_at": "A", "distance_to_the_next_valence_band_eV": 0.31}, "ground_state": {"method": "r²SCAN", "program": "dft", "energy_above_hull_meV_per_atom": 159, "magnetic_order": "none"}, "notes_on_the_results": {"notes": ["Two bands meet at the conduction bottom, to within 5 meV.", "The gap of these bands, 0.48 eV, is well under HSE06's with spin–orbit coupling, 1.68, so their edges may be other states than the real ones, or have other shapes."], "on_the_method": {"known_error": "We have no test on bands as narrow as its electrons', whose masses depend strongly on the functional, and whose real carriers often hop as small polarons."}}, "run_times": {"this_property": ["r²SCAN single point with band energies (18 atoms, 100 k-points, bands at 32 k-points): 26 s on 4 vCPUs (Intel Xeon).", "r²SCAN single point with band energies, 4 runs (18 atoms, 100 k-points): from 14 s (bands at 116 k-points) to 65 s (bands at 320 k-points) on 16 vCPUs (Intel Xeon), summing to 2.3 min.", "BoltzTraP2, band interpolation and Boltzmann transport (18 atoms, 6 bands, 291 irreducible k-points): 7 s on 4 vCPUs (Intel Xeon).", "Together these used 38 vCPU-minutes."]}}